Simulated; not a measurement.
{"formula": "Sc2IrAl3", "space_group": "R-3m", "property": "electric field gradients and quadrupole couplings", "method": {"name": "r²SCAN", "program": "dft", "known_error": "These runs use's own PAW data, which differ from the ground state's."}, "notes": ["The gradients are for atoms at rest. Vzz is the tensor's principal value of largest size. A coupling is the size of eQVzz/h, for the isotope's tabulated quadrupole moment Q (Stone, IAEA, INDC(NDS)-0833, 2021).", "Spin–orbit coupling is left out, which can move the gradients at and beside Ir. In our tests it moved some heavy elements' by next to nothing, and Bi's in Bi₂Se₃ by over half."], "caution": "Some of these results are doubtful; see the notes after them.", "structure": {"cell": {"a": 5.271, "c": 12.731}, "sites": [["Sc", "6c", 0, 0, 0.373], ["Ir", "3a", 0, 0, 0], ["Al", "9d", 0.5, 0, 0.5]], "relaxed_in": "r²SCAN", "starting_structure": "a calculated one from the Alexandria database"}, "values": {"sites": {"Sc": {"Vzz_1e21_V_per_m2": 0.31, "asymmetry": 0.0, "isotope": "45Sc", "quadrupole_coupling_size_MHz": 1.65, "highest_NQR_line_MHz": 0.354}, "Ir": {"Vzz_1e21_V_per_m2": 5.16, "asymmetry": 0.0, "Vzz_axis": "along c", "isotope": "191Ir", "quadrupole_coupling_size_MHz": 102, "highest_NQR_line_MHz": 50.9}, "Al": {"Vzz_1e21_V_per_m2": -1.71, "asymmetry": 0.1, "isotope": "27Al", "quadrupole_coupling_size_MHz": 6.04, "highest_NQR_line_MHz": 1.81}}}, "ground_state": {"method": "r²SCAN", "program": "dft", "energy_above_hull_meV_per_atom": 56, "magnetic_order": "none"}, "notes_on_the_results": {"notes": ["By Löwdin's projections in the DFT code, Ir's d orbitals hold 8.18 electrons, and dxy + dx²−y² − (dxz + dyz)/2 − dz² is +0.01, with z along the axis of Vzz. These counts move charge from anions to cations, so they compare only between sites with like neighbours, and to about 0.03 electron. A positive imbalance makes Vzz more positive, but uneven p orbitals, which aren't counted, often outweigh it.", "The gradient at Ir is less sure than the known error says.", "At Sc and Al, a coarser mesh of k-points may change the gradient by up to a quarter, or by 0.04 × 10²¹ V/m² where it is small.", "The remaining notes are on the crystal's structure and ground state.", "The crystal lies 56 meV per atom above another structure of this formula, one from OQMD in space group P6_3/mmc."]}, "run_times": {"this_property": ["r²SCAN single point with electric field gradients (6 atoms, 16×16×16 k-mesh): 35 s on 4 vCPUs (Intel Xeon).", "r²SCAN single point with electric field gradients on a coarser k-mesh as a check (6 atoms, 12×12×12 k-mesh): 17 s on 4 vCPUs (Intel Xeon).", "r²SCAN single point (6 atoms, 1,024 k-points): 14 s on 4 vCPUs (Intel Xeon).", "Together these used 4.4 vCPU-minutes."]}}